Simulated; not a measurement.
{"formula": "Sr2CuOsO6", "space_group": "I4/m", "property": "magnetic ground state among collinear orders", "method": {"name": "r²SCAN+U (U = 3 eV on Cu)", "program": "dft", "known_error": "It can choose the wrong order, or give one to a crystal that really has none, and on three antiferromagnets of divalent Cu in our tests, r²SCAN with a U made the strongest coupling 1.3 to 1.9 times the measured one. Its competing phases and elements may have used one too. Put on one zero, their energies agreed within 0.13 meV per atom in nine of ten, but about one magnetic run in fifty ended in another state."}, "notes": ["The moments are spins alone, and a site's is that within a sphere whose radius is about 0.4 of its atom's shortest bond. That holds only a third to three quarters of a 4d or 5d ion's spin.", "A label such as O1 counts that element's sites, in the structure's order.", "The values with spin–orbit coupling rest on a further run, with no atom moved and the spins started along c. All the others leave it out.", "The polarisation is averaged over about 0.1 eV.", "The magnetic orders were compared without spin–orbit coupling, which is strong on Os, and can change which is lowest."], "caution": "Some of these results are doubtful; see the notes after them.", "structure": {"cell": {"a": 5.358, "c": 8.568}, "sites": [["Sr", "4d", 0, 0.5, 0.25], ["Cu", "2a", 0, 0, 0], ["Os", "2b", 0, 0, 0.5], ["O", "4e", 0, 0, 0.2738], ["O", "8h", 0.1993, 0.3095, 0]], "relaxed_in": "r²SCAN+U (U = 3 eV on Cu)", "starting_structure": "a calculated one from the Materials Project"}, "values": {"magnetic_order": "ferrimagnetic", "kind_of_order_is_decided_in_this_method": true, "net_moment_μB_per_formula_unit": 1.0, "magnetisation_T": 0.095, "site_moments_μB": {"Cu": -0.65, "Os": 0.84, "O1": 0.09}, "spin_polarisation_at_fermi_level_percent": 100, "whole_band_gap_of_the_insulating_spin_eV": 1.91, "with_spin_orbit": {"sizes_of_spin_moments_μB": {"Cu": 0.64, "Os": 0.79}, "net_spin_moment_μB_per_formula_unit": 0.91}, "without_it_on_the_same_k_points": {"sizes_of_spin_moments_μB": {"Cu": 0.65, "Os": 0.84}, "net_spin_moment_μB_per_formula_unit": 1.0}, "list_of_orders": [{"order": "the ground state's order (spins opposed in all of the Cu–Os pairs at 3.77 Å and all at 4.33 Å)", "energy_meV_per_magnetic_atom": -22}, {"order": "spins opposed in all of the Cu–Os pairs at 3.77 Å and none at 4.33 Å", "energy_meV_per_magnetic_atom": -13.8}, {"order": "spins opposed in none of the Cu–Os pairs at 3.77 Å and all at 4.33 Å", "energy_meV_per_magnetic_atom": -0.1}, {"order": "parallel spins", "energy_meV_per_magnetic_atom": 0}]}, "ground_state": {"method": "r²SCAN+U", "program": "dft", "energy_above_hull_meV_per_atom": 12}, "notes_on_the_results": {"notes": ["By their coarse meshes of k-points, the list's energies can be several meV off.", "Spins are opposed in all of the Cu–Os pairs at 3.79 Å and in all at 4.28 Å. The pairs that O bridges at over 140° are Cu–O–Os at 3.79 Å (155°) and 4.28 Å (180°), all opposed.", "This is the lowest state found from eight collinear starts. The list's distances and energies, per Cu or Os atom, are from rougher runs with fewer k-points, on the structure relaxed from parallel spins. With the two compared states relaxed and with the full k-points, this state lies 28 meV per Cu or Os atom below parallel spins. The list leaves out further states, from +6.5 up.", "The electrons with a U may settle in several states, and this is the lowest that a search found in this cell.", "It is a half-metal, with its gap in the minority spin.", "The crystal comes out as a metal with its U, which suits insulators: a U favours moments, and an order of charges or orbitals that would open a gap can be missed."]}}